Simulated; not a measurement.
{"formula": "Ba2PdUS5", "space_group": "Cmc2_1", "property": "relaxed structure and formation energy", "method": {"name": "r²SCAN+rVV10", "program": "dft", "known_error": "On compounds of Pa to Cm in our tests, with or without rVV10, it missed over 50 measured formation enthalpies by 0.07 to 0.08 eV per atom and 147 volumes by 2.2% on average. Its competing phases and elements may have used any of our builds. Put on one zero, their energies agreed within 0.13 meV per atom in nine of ten, but about one magnetic run in fifty ended in another state."}, "notes": ["A learned potential took the relaxation's first steps, and DFT finished it. No distortion of lower symmetry was looked for, except any that an order of spins or orbitals brings, so the crystal may be unstable against one.", "The values with spin–orbit coupling rest on a further run, with no atom moved and the spins started along c. All the others leave it out. With Pa to Cm we haven't tested the coupling's effect on the formation energy against measurement, and it can differ much between functionals and between programs.", "The hull is built from a list of measured and predicted phases of these elements, in the same method. Most of those were relaxed by a learned potential and then loosely by DFT, which in a few left the potential's cell as it was.", "In our tests the cohesive energies of 22 transition metals missed by 0.4 eV per atom on average, and a compound carries its elements' errors in proportion.", "In our tests the cohesive energies of Th to Cm missed by up to 1 eV per atom.", "The states at the Fermi level are averaged over about 0.1 eV.", "A label such as Ba1 counts that element's sites, in the structure's order.", "The formation energy is relative to bcc Ba, fcc Pd (ferromagnetic in r²SCAN+rVV10, unlike the real metal; the moments lower that metal by about 10 meV per Pd atom), α-U and orthorhombic S₈.", "Our list of phases has no other structure of this formula, so none was compared.", "A partly filled 5f shell has several states in r²SCAN, and a calculation can end in one that is up to 0.1 eV per atom above the lowest, with another gap and another ranking of the magnetic orders.", "The moments on uranium are the spins alone, without the orbital moment, which opposes the spin and is usually as large or larger. The real moments on uranium, and their order, may be quite different, or they may vanish.", "Uranium has no stable isotope, so this crystal is radioactive.", "r²SCAN puts the filled 5f levels of uranium too high and the empty ones too low, which can close a gap, and then makes its magnetic order unreliable.", "r²SCAN+rVV10 can give a metal moments that are too large, or that the real one lacks, and can choose the wrong order."], "caution": "Some of these results are doubtful; see the notes after them.", "structure": {"cell": {"a": 4.078, "b": 17.655, "c": 12.731}, "sites": [["Ba", "4a", 0, 0.1195, 0], ["Ba", "4a", 0, 0.1194, 0.3581], ["Pd", "4a", 0, 0.4473, 0.2598], ["U", "4a", 0, 0.1906, 0.6768], ["S", "4a", 0, 0.0385, 0.674], ["S", "4a", 0, 0.3035, 0.0366], ["S", "4a", 0, 0.3037, 0.3166], ["S", "4a", 0, 0.3378, 0.6783], ["S", "4a", 0, 0.501, 0.4301]], "relaxed_in": "r²SCAN+rVV10", "before_relaxation": {"source": "a calculated one from the Alexandria database", "space_group": "Cmc2_1", "cell": {"a": 4.073, "b": 17.984, "c": 12.939}, "sites": [["Ba", "4a", 0, 0.1166, 0], ["Ba", "4a", 0, 0.1177, 0.3655], ["Pd", "4a", 0, 0.4327, 0.262], ["U", "4a", 0, 0.1955, 0.6775], ["S", "4a", 0, 0.0535, 0.6659], ["S", "4a", 0, 0.2985, 0.0398], ["S", "4a", 0, 0.2997, 0.3139], ["S", "4a", 0, 0.3394, 0.6815], ["S", "4a", 0, 0.4994, 0.4255]]}}, "values": {"formation_energy_eV_per_atom": -1.759, "energy_above_hull_meV_per_atom": 72, "cohesive_energy_eV_per_atom": 5.12, "band_gap_eV": 0.0, "states_at_fermi_level_per_eV_per_atom": 0.44, "unenhanced_sommerfeld_coefficient_mJ_per_K2_per_mol_of_atoms": 1.04, "density_g_per_cm3": 5.65, "volume_Å3_per_atom": 25.46, "magnetic_order": "ferromagnetic", "kind_of_order_is_decided_in_this_method": false, "net_moment_μB_per_formula_unit": 1.26, "formation_energy_with_spin_orbit_eV_per_atom": -1.766, "band_gap_with_spin_orbit_eV": 0.0, "states_at_fermi_level_with_spin_orbit_per_eV_per_atom": 0.47, "dimensions_of_bonding": 3, "is_polar": true, "nearest_neighbours_Å": {"Pd–S": 2.33, "U–S": 2.6, "Ba–S": 3.06}, "neighbours": {"Ba1 and Ba2": "8 S at 3.06 to 3.64 Å [more S from 4.27 Å]", "Pd": "4 S (2 at 2.33, 1 at 2.37 and 1 at 2.64 Å) and 2 U at 3.35 Å [PdS₄, with angles of 98, 103, 113 and 122°]", "U": "6 S (1 at 2.60, 1 at 2.68 and 4 at 2.71 Å) and 2 Pd at 3.35 Å [US₆ octahedron, angles 82 to 98°]", "S1": "2 Pd at 2.33 Å (122° apart), 1 U at 2.68 Å and 2 Ba at 3.56 and 3.64 Å", "S2": "2 U at 2.71 Å (98° apart) and 3 Ba (1 at 3.28 and 2 at 3.34 Å)", "S3": "1 Pd at 2.64 Å, 2 U at 2.71 Å and 3 Ba (1 at 3.30 and 2 at 3.38 Å)", "S4": "1 U at 2.60 Å and 4 Ba (2 at 3.14 and 2 at 3.16 Å)", "S5": "1 Pd at 2.37 Å and 4 Ba (2 at 3.06 and 2 at 3.08 Å)"}, "shortest_distances_of_other_pairs_Å": {"Ba–Pd": 3.86}, "lowest_mixture_of_other_formulas": [{"formula": "Ba2US4", "space_group": "Pbam", "share_of_atoms": 0.778, "formation_energy_eV_per_atom": -2.22, "structure_is_from": "Alexandria"}, {"formula": "PdS", "space_group": "P4_2/m", "share_of_atoms": 0.222, "formation_energy_eV_per_atom": -0.469, "structure_is_from": "the Materials Project"}], "energy_above_that_mixture_meV_per_atom": 72}, "notes_on_the_results": {"notes": ["Through its 8 S, Ba1 shares faces with 3 Ba, edges with 3 Ba, 2 Pd and 3 U, and corners with 4 Ba, 2 Pd and 3 U. Through its 8 S, Ba2 shares faces with 3 Ba, edges with 3 Ba, 2 Pd and 3 U, and corners with 4 Ba, 1 Pd and 3 U. Through its 4 S, Pd shares edges with 4 Ba and 2 U, and corners with 3 Ba and 2 Pd (Pd–S–Pd 122°). Through its 6 S, U shares edges with 6 Ba, 2 Pd and 2 U, and corners with 6 Ba.", "The magnetic order is undecided, since the lowest states are too close to rank with confidence."]}, "run_times": {"relaxation_and_ground_state": ["The learned potential PET-OMat, first guess at the structure, which DFT may not use (18 atoms): 8 s on 4 vCPUs (Intel Xeon).", "r²SCAN+rVV10 single point (18 atoms, 24 k-points, spin-polarised): 5.2 min on 4 vCPUs (Intel Xeon).", "r²SCAN+rVV10 relaxation, 3 runs (spin-polarised): from 12 min (18 atoms, 120 k-points, 10 steps) to 2.4 h (72 atoms, 24 k-points, 7 steps) on 16 vCPUs (Intel Xeon), summing to 3.2 h.", "r²SCAN+rVV10 single point, 16 runs: from 17 s (18 atoms, 120 k-points, light settings) to 9.9 min (72 atoms, 40 k-points, spin-polarised, light settings) on 16 vCPUs (Intel Xeon), summing to 36 min.", "r²SCAN+rVV10 single point (72 atoms, 80 k-points, spin-polarised): 9.1 min on 32 vCPUs (Intel Xeon).", "r²SCAN+rVV10 single point with band energies (18 atoms, 320 k-points, bands at 118 k-points, spin-polarised): 2.3 min on 16 vCPUs (Intel Xeon).", "r²SCAN+rVV10 single point with density of states (18 atoms, 81 k-points, 648-point k-mesh for the density of states, spin-polarised): 69 s on 16 vCPUs (Intel Xeon).", "r²SCAN+rVV10+SOC single point with density of states (18 atoms, 81 k-points, 648-point k-mesh for the density of states): 3.8 min on 16 vCPUs (Intel Xeon).", "Together these used 68 vCPU-hours."]}}